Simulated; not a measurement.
{"material": "Pt on CdS(000-1)", "family": "semiconductors under one contact", "design": {"semiconductor": "CdS", "face": "(000-1)", "contact": "Pt"}, "name": "Pt on CdS(000-1)", "semiconductor": "CdS", "semiconductor_face": "(000-1)", "contact": "Pt", "contact_structure": "fcc", "contact_space_group": "Fm-3m", "spin": "none, so any magnetic order is left out", "terminating_element": null, "segregated_element": null, "method": "Periodic cells of alternating semiconductor and contact, each with two interfaces and its own orientation of the contact, which takes the strain. The learned potential PET-MAD chose each cell's endings and arrangement. Our DFT code then relaxed all but the semiconductor's middle in r²SCAN (PAW, 480 eV). A barrier joins r²SCAN's Fermi level to the bulk's HSE06 band edges through the electrostatic potential in that middle, with spin–orbit coupling in the valence edge. It is the named face's, and the interface energy is the mean of that face's and the opposite one's. The interface energy is against the bulk semiconductor and the strained contact, whose strain energy is the learned potential's, at the chemical potentials given, which are in the middle of any range that is left free, and against the pure element for any added atoms. That with no reservoir has each cell at the potentials that favour it least, of those that the two crystals allow. A relaxation has settled once its forces are under 0.12 eV/Å and the next step promises under 0.03 eV, or once they are under 0.35 eV/Å and two steps have gained under 0.03 eV.", "check_against_measurements": {"summary": "The calculated electron barriers were compared with 84 published values, for cleanly laid metals and a few silicides on 16 semiconductors, and their difference between two semiconductors under one contact was 0.42 eV off (root mean square), or 0.38 eV without two partly finished cases. Diamond, SiC, GaN and ZnO were then set aside, as their barriers had been 0.6 to 1.2 eV off in separate checks of changing the contact, and on the other eleven it was 0.30 eV off, against 0.58 eV for predicting none, with barriers that were 0.16 eV too low on average, and nearly 0.4 eV on ZnS, ZnTe and CdTe. The difference between two contacts on one III–V crystal was worse than predicting none, and so was that between two nitrides or other such compounds on Si or Ge. On Ge, counting a later comparison, six of the seven contacts that were calculated under 0.35 eV measure 0.49 to 0.60. The ordered alloys, InAs, GaSb, AlSb, AlP, BP, BAs, BeTe, CdSe, the polar faces of CdS, compound contacts on any of these but Si and Ge, hole barriers, interface energies and the effect of changing the face are unchecked.", "properties": {"electron barrier": {"bar": "missed, with an error in a change of 0.42 eV, against a bar of 0.40 and 1.50 for predicting no change, once two partly finished cases are counted", "least_change_taken_as_resolved": "0.45 eV"}}, "failed": {"a barrier's change between two contacts on one III–V crystal": "an error in a change of 0.22 eV, against a bar of 0.40 and 0.17 for predicting no change", "a barrier's change between two nitrides or other such compounds on Si or Ge": "an error in a change of 0.36 eV, against a bar of 0.40 and 0.26 for predicting no change"}}, "notes": ["on this polar face the barrier is rough, as the potential's slope in the semiconductor's middle is followed in a straight line to the face", "every interface is clean and at 0 K; the search lets the outer 3 to 4 Å of each crystal mix, which for a reactive metal can take up most or all of the contact, as that may be only 11 Å thick", "the search is short and can miss the lowest arrangement, and the barriers have no image lowering or band bending", "the k-mesh is shifted to leave out the zone's centre, so states at a band's very edge aren't sampled; a negative barrier means that the Fermi level lies in the band, and its size is rough", "VASP supplied the band edges' small steps from the k-mesh to the true extrema, and the spin–orbit shift", "the search could add or remove outer atoms, so the element that meets the contact needn't be the one that usually ends this face"], "electron_barrier_eV": 0.81, "hole_barrier_eV": 1.35, "hse06_band_gap_eV": 2.16, "interface_energy_J_per_m2": 0.86, "interface_energy_with_no_reservoir_J_per_m2": 0.98, "values_are": "means over the cells", "cells_without_a_result": 0, "barrier_standard_error_eV": 0.1, "barrier_standard_error_is": "from the 0.14 eV by which such a contact's cells usually scatter", "chemical_potentials_against_the_elements_eV": {"Cd": -0.81, "S": -0.81, "Pt": 0.0}, "cells": [{"contact_face": "(111)", "contact_strains_percent": [-0.2, -0.2], "area_angstrom2": 60.2, "formula": "Cd28Pt52S29", "electron_barrier_eV": 0.85, "hole_barrier_eV": 1.31, "interface_energy_J_per_m2": 0.88, "rough_electron_barrier_at_the_opposite_face_eV": -0.01, "k_mesh": [4, 4, 1], "largest_force_eV_per_angstrom": 0.065, "relaxation_settled": true, "thickest_mixed_layer_angstrom": 0.0, "contact_atoms": 52, "contact_atoms_over_3.6_angstrom_from_the_semiconductors": 31, "structure_from_the_learned_potential": {"lattice_angstrom": [[8.341, 0.0, 0.0], [4.17, 7.223, 0.0], [-3.869, -0.98, 37.437]], "species": ["Pt", "Pt", "Pt", "Pt", "Pt", "Pt", "Pt", "Pt", "Pt", "Pt", "Pt", "Pt", "Pt", "Pt", "Pt", "Pt", "Pt", "Pt", "S", "S", "S", "Cd", "Cd", "Cd", "Cd", "S", "S", "S", "S", "Cd", "Cd", "Cd", "Cd", "S", "S", "S", "S", "Cd", "Cd", "Cd", "Cd", "S", "S", "S", "S", "Cd", "Cd", "Cd", "Cd", "S", "S", "S", "S", "Cd", "Cd", "Cd", "Cd", "S", "S", "S", "S", "Cd", "Cd", "Cd", "Cd", "S", "S", "S", "S", "Cd", "Cd", "S", "S", "Cd", "Cd", "Pt", "Pt", "Pt", "Pt", "Pt", "Pt", "Pt", "Pt", "Pt", "Pt", "Pt", "Pt", "Pt", "Pt", "Pt", "Pt", "Pt", "Pt", "Pt", "Pt", "Pt", "Pt", "Pt", "Pt", "Pt", "Pt", "Pt", "Pt", "Pt", "Pt", "Pt", "Pt", "Pt", "Pt"], "cartesian_positions_angstrom": [[4.156, 6.741, -15.061], [2.771, 4.32, -15.018], [5.539, 4.319, -15.011], [8.326, 4.322, -14.987], [1.354, 1.913, -14.914], [6.957, 1.915, -14.904], [4.156, 1.895, -14.888], [6.949, 6.734, -14.901], [9.702, 6.733, -14.901], [4.152, 5.083, -12.76], [2.852, 2.638, -12.651], [6.94, 5.241, -12.656], [9.702, 5.24, -12.658], [5.444, 2.638, -12.64], [1.414, 0.336, -12.602], [6.883, 0.337, -12.595], [8.322, 2.648, -12.422], [4.149, 0.295, -12.361], [6.697, 3.618, -11.094], [9.95, 3.616, -11.093], [4.151, 6.672, -11.093], [4.179, 0.067, -9.708], [8.347, 0.056, -8.501], [10.317, 3.577, -8.453], [6.368, 3.574, -8.448], [2.223, 1.122, -8.093], [6.128, 1.118, -8.094], [8.341, 5.065, -8.068], [4.173, 4.768, -8.029], [6.256, 1.204, -5.5], [8.341, 4.816, -5.5], [2.085, 1.204, -5.5], [4.17, 4.816, -5.5], [0.0, 0.0, -4.666], [10.426, 3.612, -4.666], [8.341, 7.223, -4.666], [6.256, 3.612, -4.666], [0.0, 0.0, -2.112], [10.426, 3.612, -2.112], [8.341, 7.223, -2.112], [6.256, 3.612, -2.112], [6.256, 1.204, -1.277], [8.341, 4.816, -1.277], [2.085, 1.204, -1.277], [4.17, 4.816, -1.277], [6.256, 1.204, 1.277], [8.341, 4.816, 1.277], [2.085, 1.204, 1.277], [4.17, 4.816, 1.277], [0.0, 0.0, 2.112], [10.426, 3.612, 2.112], [8.341, 7.223, 2.112], [6.256, 3.612, 2.112], [0.0, 0.0, 4.666], [10.426, 3.612, 4.666], [8.341, 7.223, 4.666], [6.256, 3.612, 4.666], [6.256, 1.204, 5.5], [8.341, 4.816, 5.5], [2.085, 1.204, 5.5], [4.17, 4.816, 5.5], [4.291, 4.848, 7.934], [6.191, 1.028, 8.057], [8.442, 4.957, 8.08], [2.145, 1.154, 8.175], [6.34, 3.544, 8.675], [2.187, 3.699, 8.864], [12.454, 7.144, 9.028], [8.344, 7.228, 9.168], [3.043, 5.356, 10.72], [5.637, 3.616, 11.001], [8.488, 4.363, 11.601], [1.844, 1.598, 11.652], [11.431, 7.429, 12.979], [8.587, 7.438, 12.862], [8.594, 2.555, 13.026], [4.435, 4.967, 13.07], [10.028, 5.115, 13.127], [3.121, 2.61, 13.242], [5.835, 7.312, 13.305], [7.141, 5.025, 13.272], [5.837, 2.496, 13.379], [11.372, 5.795, 15.445], [8.589, 0.998, 15.521], [5.81, 5.786, 15.508], [4.4, 3.386, 15.546], [9.99, 3.396, 15.54], [7.246, 3.364, 15.555], [5.828, 0.945, 15.59], [8.615, 5.816, 15.523], [3.053, 0.976, 15.6], [8.613, 4.16, 17.846], [7.234, 1.766, 17.88], [10.007, 6.573, 17.832], [5.827, 4.177, 17.86], [4.437, 1.766, 17.899], [7.213, 6.573, 17.853], [3.062, 4.175, 17.864], [1.66, 1.77, 17.916], [4.435, 6.576, 17.846], [7.224, 4.967, 20.124], [5.841, 2.542, 20.172], [8.624, 7.375, 20.164], [4.451, 4.98, 20.162], [3.067, 2.546, 20.192], [5.839, 7.36, 20.196], [10.024, 4.965, 20.123], [8.62, 2.535, 20.158], [11.401, 7.362, 20.178]]}, "structure_relaxed_in_r2scan": {"lattice_angstrom": [[8.341, 0.0, 0.0], [4.17, 7.223, 0.0], [-3.897, -1.015, 37.453]], "species": ["Pt", "Pt", "Pt", "Pt", "Pt", "Pt", "Pt", "Pt", "Pt", "Pt", "Pt", "Pt", "Pt", "Pt", "Pt", "Pt", "Pt", "Pt", "S", "S", "S", "Cd", "Cd", "Cd", "Cd", "S", "S", "S", "S", "Cd", "Cd", "Cd", "Cd", "S", "S", "S", "S", "Cd", "Cd", "Cd", "Cd", "S", "S", "S", "S", "Cd", "Cd", "Cd", "Cd", "S", "S", "S", "S", "Cd", "Cd", "Cd", "Cd", "S", "S", "S", "S", "Cd", "Cd", "Cd", "Cd", "S", "S", "S", "S", "Cd", "Cd", "S", "S", "Cd", "Cd", "Pt", "Pt", "Pt", "Pt", "Pt", "Pt", "Pt", "Pt", "Pt", "Pt", "Pt", "Pt", "Pt", "Pt", "Pt", "Pt", "Pt", "Pt", "Pt", "Pt", "Pt", "Pt", "Pt", "Pt", "Pt", "Pt", "Pt", "Pt", "Pt", "Pt", "Pt", "Pt", "Pt", "Pt"], "cartesian_positions_angstrom": [[4.156, 6.75, -15.056], [2.776, 4.316, -15.033], [5.55, 4.318, -15.006], [8.335, 4.322, -15.036], [1.357, 1.924, -14.926], [6.948, 1.93, -14.94], [4.148, 1.888, -14.907], [6.959, 6.742, -14.919], [9.693, 6.739, -14.927], [4.14, 5.09, -12.768], [2.857, 2.627, -12.671], [6.953, 5.244, -12.714], [9.697, 5.233, -12.709], [5.428, 2.633, -12.676], [1.405, 0.294, -12.623], [6.864, 0.309, -12.665], [8.314, 2.648, -12.495], [4.142, 0.291, -12.262], [6.706, 3.607, -11.147], [9.918, 3.605, -11.146], [4.109, 6.7, -11.114], [4.165, 0.071, -9.625], [8.338, 0.066, -8.544], [10.331, 3.594, -8.526], [6.358, 3.587, -8.523], [2.196, 1.144, -8.078], [6.132, 1.138, -8.077], [8.341, 5.042, -8.049], [4.173, 4.782, -8.029], [6.256, 1.204, -5.5], [8.341, 4.816, -5.5], [2.085, 1.204, -5.5], [4.17, 4.816, -5.5], [0.0, 0.0, -4.666], [10.426, 3.612, -4.666], [8.341, 7.223, -4.666], [6.256, 3.612, -4.666], [0.0, 0.0, -2.112], [10.426, 3.612, -2.112], [8.341, 7.223, -2.112], [6.256, 3.612, -2.112], [6.256, 1.204, -1.277], [8.341, 4.816, -1.277], [2.085, 1.204, -1.277], [4.17, 4.816, -1.277], [6.256, 1.204, 1.277], [8.341, 4.816, 1.277], [2.085, 1.204, 1.277], [4.17, 4.816, 1.277], [0.0, 0.0, 2.112], [10.426, 3.612, 2.112], [8.341, 7.223, 2.112], [6.256, 3.612, 2.112], [0.0, 0.0, 4.666], [10.426, 3.612, 4.666], [8.341, 7.223, 4.666], [6.256, 3.612, 4.666], [6.256, 1.204, 5.5], [8.341, 4.816, 5.5], [2.085, 1.204, 5.5], [4.17, 4.816, 5.5], [4.283, 4.839, 7.937], [6.191, 1.013, 8.055], [8.438, 4.936, 8.081], [2.13, 1.146, 8.17], [6.335, 3.532, 8.668], [2.186, 3.687, 8.857], [12.454, 7.138, 9.03], [8.334, 7.217, 9.139], [2.995, 5.338, 10.718], [5.704, 3.623, 11.011], [8.512, 4.384, 11.696], [1.845, 1.636, 11.768], [11.436, 7.469, 12.995], [8.578, 7.446, 12.982], [8.594, 2.579, 13.155], [4.448, 4.986, 12.996], [10.08, 5.155, 13.183], [3.141, 2.651, 13.334], [5.826, 7.304, 13.38], [7.121, 5.036, 13.345], [5.821, 2.544, 13.429], [11.401, 5.811, 15.468], [8.601, 1.004, 15.598], [5.81, 5.785, 15.562], [4.426, 3.414, 15.59], [10.01, 3.425, 15.602], [7.257, 3.372, 15.592], [5.841, 0.943, 15.602], [8.637, 5.824, 15.542], [3.07, 1.001, 15.627], [8.615, 4.165, 17.863], [7.217, 1.768, 17.908], [10.0, 6.579, 17.845], [5.834, 4.178, 17.874], [4.433, 1.766, 17.906], [7.219, 6.579, 17.859], [3.059, 4.18, 17.866], [1.659, 1.77, 17.934], [4.432, 6.585, 17.874], [7.219, 4.944, 20.144], [5.828, 2.523, 20.171], [8.603, 7.356, 20.17], [4.437, 4.958, 20.158], [3.041, 2.534, 20.189], [5.824, 7.333, 20.226], [10.009, 4.956, 20.137], [8.614, 2.516, 20.185], [11.38, 7.346, 20.215]]}}, {"contact_face": "(111)", "contact_strains_percent": [-2.0, -2.0], "area_angstrom2": 45.2, "formula": "Cd21Pt41S22", "electron_barrier_eV": 0.77, "hole_barrier_eV": 1.39, "interface_energy_J_per_m2": 0.84, "rough_electron_barrier_at_the_opposite_face_eV": 0.13, "k_mesh": [4, 4, 1], "largest_force_eV_per_angstrom": 0.091, "relaxation_settled": true, "thickest_mixed_layer_angstrom": 0.0, "contact_atoms": 41, "contact_atoms_over_3.6_angstrom_from_the_semiconductors": 25, "structure_from_the_learned_potential": {"lattice_angstrom": [[6.256, 3.612, 0.0], [-6.256, 3.612, 0.0], [1.87, -1.187, 38.04]], "species": ["Pt", "Pt", "Pt", "Pt", "Pt", "Pt", "Pt", "Pt", "Pt", "Pt", "Pt", "Pt", "Pt", "Pt", "S", "S", "Cd", "Cd", "Cd", "S", "S", "S", "Cd", "Cd", "Cd", "S", "S", "S", "Cd", "Cd", "Cd", "S", "S", "S", "Cd", "Cd", "Cd", "S", "S", "S", "Cd", "Cd", "Cd", "S", "S", "S", "Cd", "Cd", "Cd", "S", "S", "S", "Cd", "Cd", "S", "S", "Cd", "Pt", "Pt", "Pt", "Pt", "Pt", "Pt", "Pt", "Pt", "Pt", "Pt", "Pt", "Pt", "Pt", "Pt", "Pt", "Pt", "Pt", "Pt", "Pt", "Pt", "Pt", "Pt", "Pt", "Pt", "Pt", "Pt", "Pt"], "cartesian_positions_angstrom": [[2.088, 3.653, -15.009], [4.76, 3.125, -14.983], [1.201, 6.232, -14.974], [0.294, 1.599, -14.967], [-2.377, 2.108, -14.84], [-3.277, 4.678, -14.862], [-0.603, 4.172, -14.846], [3.328, 2.597, -12.573], [-1.257, 1.138, -12.553], [2.384, 5.265, -12.547], [-4.68, 4.2, -12.566], [-0.315, 5.634, -12.563], [0.544, 3.114, -12.553], [-2.085, 3.659, -12.262], [0.007, 0.044, -11.029], [2.091, 3.648, -10.99], [-2.072, 3.617, -9.595], [0.009, 0.01, -8.369], [2.093, 3.619, -8.328], [-2.077, 1.383, -8.068], [-4.015, 4.74, -8.066], [-0.139, 4.741, -8.067], [-4.17, 4.816, -5.5], [-2.085, 1.204, -5.5], [0.0, 4.816, -5.5], [-2.085, 3.612, -4.666], [0.0, 0.0, -4.666], [2.085, 3.612, -4.666], [-2.085, 3.612, -2.112], [0.0, 0.0, -2.112], [2.085, 3.612, -2.112], [-4.17, 4.816, -1.277], [-2.085, 1.204, -1.277], [0.0, 4.816, -1.277], [-4.17, 4.816, 1.277], [-2.085, 1.204, 1.277], [0.0, 4.816, 1.277], [-2.085, 3.612, 2.112], [0.0, 0.0, 2.112], [2.085, 3.612, 2.112], [-2.085, 3.612, 4.666], [0.0, 0.0, 4.666], [2.085, 3.612, 4.666], [-4.17, 4.816, 5.5], [-2.085, 1.204, 5.5], [0.0, 4.816, 5.5], [-0.01, 4.995, 8.016], [4.273, 4.757, 8.065], [-4.276, 4.763, 8.075], [2.046, 3.639, 8.784], [-2.052, 3.615, 8.811], [6.246, 3.633, 9.074], [1.498, 3.511, 11.179], [-1.543, 3.629, 11.208], [-4.205, 4.505, 11.756], [4.289, 3.93, 12.037], [1.792, 6.014, 13.351], [-0.011, 4.014, 13.4], [-1.752, 1.97, 13.605], [-2.674, 4.522, 13.605], [-0.809, 6.565, 13.72], [2.676, 3.489, 13.715], [0.921, 1.439, 13.741], [-1.46, 3.517, 15.876], [0.33, 5.582, 15.949], [1.226, 3.023, 15.986], [3.011, 5.07, 16.038], [-0.541, 0.95, 16.056], [-4.13, 4.012, 16.055], [3.91, 2.472, 16.07], [-1.139, 5.039, 18.364], [-5.604, 3.495, 18.394], [4.241, 4.019, 18.416], [1.548, 4.534, 18.352], [2.434, 1.974, 18.421], [-0.246, 2.478, 18.39], [-2.92, 2.996, 18.357], [-0.813, 6.606, 20.73], [0.961, 1.44, 20.78], [-1.712, 1.96, 20.76], [1.859, 6.078, 20.715], [2.747, 3.499, 20.742], [0.076, 4.011, 20.723], [-2.603, 4.522, 20.718]]}, "structure_relaxed_in_r2scan": {"lattice_angstrom": [[6.256, 3.612, 0.0], [-6.256, 3.612, 0.0], [1.89, -1.1, 37.988]], "species": ["Pt", "Pt", "Pt", "Pt", "Pt", "Pt", "Pt", "Pt", "Pt", "Pt", "Pt", "Pt", "Pt", "Pt", "S", "S", "Cd", "Cd", "Cd", "S", "S", "S", "Cd", "Cd", "Cd", "S", "S", "S", "Cd", "Cd", "Cd", "S", "S", "S", "Cd", "Cd", "Cd", "S", "S", "S", "Cd", "Cd", "Cd", "S", "S", "S", "Cd", "Cd", "Cd", "S", "S", "S", "Cd", "Cd", "S", "S", "Cd", "Pt", "Pt", "Pt", "Pt", "Pt", "Pt", "Pt", "Pt", "Pt", "Pt", "Pt", "Pt", "Pt", "Pt", "Pt", "Pt", "Pt", "Pt", "Pt", "Pt", "Pt", "Pt", "Pt", "Pt", "Pt", "Pt", "Pt"], "cartesian_positions_angstrom": [[2.087, 3.654, -15.013], [4.762, 3.12, -15.024], [1.187, 6.23, -14.964], [0.309, 1.597, -14.977], [-2.381, 2.11, -14.85], [-3.271, 4.666, -14.866], [-0.614, 4.162, -14.851], [3.294, 2.612, -12.651], [-1.219, 1.157, -12.618], [2.401, 5.251, -12.574], [-4.683, 4.187, -12.566], [-0.332, 5.656, -12.62], [0.566, 3.155, -12.528], [-2.08, 3.667, -12.248], [-0.014, 0.04, -11.071], [2.139, 3.657, -10.997], [-2.081, 3.627, -9.589], [0.006, 0.014, -8.424], [2.091, 3.625, -8.361], [-2.074, 1.383, -8.053], [-4.028, 4.748, -8.052], [-0.135, 4.754, -8.053], [-4.17, 4.816, -5.5], [-2.085, 1.204, -5.5], [0.0, 4.816, -5.5], [-2.085, 3.612, -4.666], [0.0, 0.0, -4.666], [2.085, 3.612, -4.666], [-2.085, 3.612, -2.112], [0.0, 0.0, -2.112], [2.085, 3.612, -2.112], [-4.17, 4.816, -1.277], [-2.085, 1.204, -1.277], [0.0, 4.816, -1.277], [-4.17, 4.816, 1.277], [-2.085, 1.204, 1.277], [0.0, 4.816, 1.277], [-2.085, 3.612, 2.112], [0.0, 0.0, 2.112], [2.085, 3.612, 2.112], [-2.085, 3.612, 4.666], [0.0, 0.0, 4.666], [2.085, 3.612, 4.666], [-4.17, 4.816, 5.5], [-2.085, 1.204, 5.5], [0.0, 4.816, 5.5], [-0.001, 4.976, 8.023], [4.277, 4.753, 8.07], [-4.27, 4.764, 8.078], [2.054, 3.634, 8.793], [-2.049, 3.612, 8.817], [6.254, 3.623, 9.066], [1.492, 3.44, 11.194], [-1.554, 3.655, 11.223], [-4.229, 4.46, 11.762], [4.269, 3.936, 12.101], [1.789, 5.988, 13.441], [-0.009, 3.998, 13.401], [-1.754, 1.966, 13.651], [-2.695, 4.484, 13.602], [-0.824, 6.539, 13.756], [2.663, 3.453, 13.743], [0.914, 1.41, 13.778], [-1.449, 3.506, 15.883], [0.337, 5.568, 15.958], [1.222, 3.009, 16.004], [3.024, 5.054, 16.061], [-0.549, 0.94, 16.108], [-4.133, 3.994, 16.081], [3.903, 2.448, 16.088], [-1.136, 5.037, 18.331], [-5.594, 3.496, 18.396], [4.242, 4.025, 18.413], [1.562, 4.547, 18.329], [2.429, 1.984, 18.402], [-0.242, 2.482, 18.401], [-2.909, 3.007, 18.362], [-0.807, 6.646, 20.685], [0.974, 1.48, 20.76], [-1.713, 1.991, 20.754], [1.873, 6.116, 20.686], [2.75, 3.532, 20.713], [0.087, 4.045, 20.676], [-2.58, 4.558, 20.689]]}}], "notes_on_the_results": {"notes": ["the search could add or remove atoms at the chemical potentials given, as if from a reservoir, and the interface energy includes what that gained; had the two crystals been their only source, with pure elements left over, the same cells would give 0.98 J/m², or less if those elements reacted in turn", "the calculated gap is 0.2 to 0.4 eV narrower than the measured one"]}, "run_times": ["structure search with the learned potential PET-MAD, 2 runs (84 to 109 atoms): 521 to 621 s each on 16 vCPUs (AMD EPYC).", "r²SCAN relaxation in our DFT code, 2 runs (84 to 109 atoms): 57 to 148 s each on 16 vCPUs (AMD EPYC, Intel Xeon).", "r²SCAN single point in our DFT code (109 atoms): 654 s on 16 vCPUs (AMD EPYC).", "r²SCAN single point in our DFT code (84 atoms): 107 s on 16 vCPUs (AMD EPYC)."]}